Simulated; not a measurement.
{"formula": "BaCe2NiS5", "space_group": "I4/mcm", "property": "band gap", "method": {"name": "HSE06, without phonons or spin–orbit coupling", "program": "dft", "known_error": "In our tests on 44 magnetic insulators of 3d metals, HSE06 missed the measured gap, mostly an edge of absorption, by 0.7 eV on average, and was usually too wide."}, "notes": ["Whether the gap is direct is judged in the zone of the magnetic cell, which is twice as large as the crystal's primitive cell and folds its bands.", "HSE06 can open a false gap in a magnetic chalcogenide, pnictide or intermetallic compound of V, Cr, Fe, Co or Ni that is really a metal, or make a real gap far too wide: in one of our tests three times the measured one.", "The remaining notes are on the crystal's structure and ground state.", "r²SCAN leaves the 4f electron of trivalent Ce at the Fermi level, which can make an insulator a metal. A partly filled 4f shell has several states in r²SCAN, and a calculation can end in one that is up to 0.1 eV per atom above the lowest.", "r²SCAN can choose the wrong magnetic order, or give one to a crystal that really has none."], "caution": "The crystal's structure or ground state is in some doubt; see the notes after the results.", "values": {"band_gap_eV": 2.13, "gap_type": "indirect", "least_direct_gap_eV": 2.24}, "structure": {"cell": {"a": 7.855, "c": 13.516}, "sites": [["Ba", "4a", 0, 0, 0.25], ["Ce", "8h", 0.1624, 0.6624, 0], ["Ni", "4b", 0, 0.5, 0.25], ["S", "4c", 0, 0, 0], ["S", "16l", 0.1455, 0.6455, 0.3645]], "relaxed_in": "r²SCAN", "starting_structure": "a calculated one from the Alexandria database"}, "ground_state": {"method": "r²SCAN", "program": "dft", "energy_above_hull_meV_per_atom": 9, "band_gap_eV": 0.16, "magnetic_order": "antiferromagnetic"}, "notes_on_the_results": {"notes": ["HSE06's result is from a start with the d or f orbitals filled another way.", "From the usual start a spin shrank or turned over, and the run ended 1 meV per atom higher, with no atom moved.", "The remaining notes are on the crystal's structure and ground state.", "In its magnetic order, a distortion strains the crystal by up to 0.6% and shifts atoms by up to 0.07 Å, which is averaged out in the structure that is given."]}, "run_times": {"this_property": ["HSE06 single point with band energies, 2 runs (36 atoms, 8 k-points, bands at 7 k-points, spin-polarised): 48 min to 2.7 h each on 32 vCPUs (Intel Xeon).", "PBEsol+U single point, with its SCF unconverged (36 atoms, 4 k-points, spin-polarised): 18 min on 4 vCPUs (Intel Xeon).", "PBEsol+U single point, with its SCF unconverged (36 atoms, 4 k-points, spin-polarised): 15 min on 16 vCPUs (Intel Xeon).", "PBEsol+U single point, 2 runs (36 atoms, 4 k-points, spin-polarised): 11 to 24 min each on 16 vCPUs (Intel Xeon).", "PBEsol+U single point, 2 runs (36 atoms, 4 k-points, spin-polarised): 2.0 min each on 4 vCPUs (Intel Xeon).", "PBEsol+U search for the lowest filling of the orbitals (36 atoms, 4 k-points, spin-polarised, light settings): 13 min on 16 vCPUs (AMD EPYC).", "Together these used 130 vCPU-hours."]}}